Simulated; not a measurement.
{"formula": "Bi6MgO8(SO4)2", "space_group": "C2", "property": "point defect", "of": {"defect": "Sn on Bi's site", "site": ["Bi", "4c", 0.1535, 0.5054, 0.6457]}, "method": {"name": "DD-RSH-CAM supercell at one k-point, with the atoms held where r²SCAN left them after a search in PBEsol, and corrected for its size", "program": "VASP 6.6.1, with our DFT code for the band gap and the permittivities, and pydefect 0.10.1 for the correction", "known_error": "Seventeen donors' levels were 0.19 eV from measured ones on average, but the six deeper than 0.1 eV were 0.4 off and the worst 1.7."}, "notes": ["Only the nearest neighbours are listed, so longer bonds may be left out.", "In our tests on nine oxides of Zn, Cd or main-group metals, DD-RSH-CAM's gap was always wider than the measured one, by 0.7 eV on average. So this gap may be too wide, and levels may lie nearer one edge or both than is given.", "The remaining notes are on the crystal's structure and ground state.", "With spin–orbit coupling a gap in r²SCAN is usually too narrow, so it needn't be nearer the real one than the gap without."], "caution": "Some of these results are doubtful; see the notes after them.", "structure": {"cell": {"a": 15.557, "b": 5.543, "c": 11.347, "beta": 131.85}, "sites": [["Bi", "4c", 0.0221, 0, 0.6947], ["Bi", "4c", 0.1535, 0.5054, 0.6457], ["Bi", "4c", 0.1608, 0.5787, 0.9906], ["Mg", "2a", 0, 0.9898, 0], ["S", "4c", 0.142, 0.4674, 0.2733], ["O", "2b", 0, 0.2774, 0.5], ["O", "2b", 0, 0.7558, 0.5], ["O", "4c", 0.0696, 0.4965, 0.3145], ["O", "4c", 0.093, 0.9313, 0.9436], ["O", "4c", 0.1061, 0.2437, 0.1776], ["O", "4c", 0.1192, 0.6775, 0.1723], ["O", "4c", 0.1622, 0.7286, 0.8111], ["O", "4c", 0.1729, 0.2339, 0.8141], ["O", "4c", 0.2348, 0.9551, 0.5871]], "relaxed_in": "r²SCAN", "starting_structure": "a guess, made by putting other elements into another crystal's structure, and relaxing or resizing it with learned potentials"}, "values": {"host_band_gap_eV": 5.36, "stable_charges": [1, 0, -1], "transition_levels": [{"charges": "+1/0", "above_valence_band_eV": 2.08, "below_conduction_band_eV": 3.28}, {"charges": "0/-1", "above_valence_band_eV": 2.78, "below_conduction_band_eV": 2.58}]}, "ground_state": {"method": "r²SCAN", "program": "our DFT code", "energy_above_hull_meV_per_atom": 0, "magnetic_order": "none"}, "notes_on_the_results": {"notes": ["Charges from +1 to −1 were calculated, in a supercell of 75 atoms whose images lie 11.3 Å apart. There, at one mean-value k-point, away from Γ, VASP relaxed ten defect structures with PBEsol, and then, with r²SCAN, the best at each charge that the defect held. A relaxation stops, often at its first step in the second functional, once it is predicted to gain under 4 meV more in the first or 8 meV in the second, and that gain is counted. One that runs out of steps may have up to 50 meV left. The size correction (after Kumagai and Oba) uses a static permittivity of 13 to 28 by axis. Of three sites it is on the one that is lowest at a charge of −1, by 0.08 and 0.16 eV in PBEsol. Its other charges were started only there, and on another site its levels may differ.", "VASP then ran DD-RSH-CAM on three of the defect's structures and on the perfect cell, with the atoms held. Those are the states that were stable in r²SCAN or might become so, and the hybrid hasn't tested any other charge. The valence-band top is the perfect cell's highest level, moved by r²SCAN's step from its k-point to the true top, and the gap of 5.4 eV is DD-RSH-CAM's by our DFT code. These values leave out spin–orbit coupling, which narrows the ground state's gap by 0.33 eV. DD-RSH-CAM's share of exact exchange falls from 100% at short range to 24% at long range, which is the inverse of the crystal's electronic permittivity, and is half way between at 0.4 Å.", "As the Fermi level rises through the gap, the defect's charge goes from +1 to 0, then −1. (+1/0) lies 2.08 eV above the valence-band top and 3.28 eV below the conduction-band bottom. (0/−1) lies 2.78 eV above the valence-band top and 2.58 eV below the conduction-band bottom.", "Counting from the valence-band top, the study from r²SCAN's energies, in HSE06's gap of 4.3 eV, has (+1/0) at 1.38 eV; (0/−1) at 2.00 eV. That puts (+1/0) 2.92 eV and (0/−1) 2.30 eV below HSE06's conduction-band bottom.", "At a charge of −1, it has 4 O at 2.20 to 2.33 Å, where Bi had 4 O at 2.18 to 2.29 Å. At a charge of 0, with one unpaired electron and 54% of the atoms' spin on one Sn, it has 4 O at 2.06 to 2.14 Å, where Bi had 4 O at 2.18 to 2.29 Å, and lies 0.3 Å off the site. At a charge of +1, it has 4 O at 1.97 to 2.01 Å, where Bi had 4 O at 2.18 to 2.29 Å, and lies 0.7 Å off the site.", "At a charge of +1, DD-RSH-CAM leaves a force of 0.9 eV/Å, net of any in the perfect cell, on an atom, so that state might gain up to some tenths of an eV by relaxing.", "The remaining notes are on the crystal's structure and ground state.", "Without spin–orbit coupling, a wide gap in r²SCAN of an oxide of Bi is typically within about 10% of the measured edge of absorption."]}, "run_times": {"this_property": ["Our DFT code, r²SCAN DFPT permittivity and Born charges with their ground state (25 atoms, 24 k-points, further k-points of its own for the field's response): 30 s on 16 vCPUs (AMD EPYC).", "Our DFT code, RPA@r²SCAN dielectric matrix at one q-point with its ground state (25 atoms, 3 k-points, 1,520 empty bands, 150 eV screening cutoff): 81 s on 16 vCPUs (AMD EPYC).", "Our DFT code, DD-RSH-CAM single point (25 atoms, 24 k-points): 2.9 min on 16 vCPUs (AMD EPYC).", "Our DFT code, DD-RSH-CAM's screened stand-in single point with band energies (25 atoms, 24 k-points, bands at 1 k-point): 3.5 min on 16 vCPUs (AMD EPYC).", "Our DFT code, r²SCAN single point (25 atoms, 24 k-points): 19 s on 4 vCPUs (Intel Xeon).", "Our DFT code, HSE06 single point with band energies (25 atoms, 24 k-points, bands at 1 k-point): 2.5 min on 16 vCPUs (Intel Xeon).", "Our DFT code, r²SCAN single point with band energies (25 atoms, 72 k-points, bands at 4 k-points): 15 s on 16 vCPUs (Intel Xeon).", "Our DFT code, r²SCAN DFPT Γ-point phonons, permittivity and Born charges with their ground state (25 atoms, 24 k-points, further k-points of its own for the field's response): 2.3 min on 16 vCPUs (Intel Xeon).", "pydefect, finite-size charge corrections, 11 runs: 2 to 3 s each on 4 vCPUs (AMD EPYC), summing to 29 s.", "Its runs, timed or not, include those on the perfect crystal, and the semilocal search for the defect's structures."]}}